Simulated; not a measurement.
{"formula": "HfCoGa", "space_group": "P-62m", "property": "Raman spectrum", "method": {"name": "harmonic modes at Γ, from force constants by displacements in r²SCAN", "program": "The DFT code, with our own scripts for the modes and their symmetries", "known_error": "In our tests on 8 metals, half of 23 measured Raman lines were met within 2.1%, but three were 13 to 15% off."}, "notes": ["The lines' areas aren't calculated.", "The magnetic order has less symmetry than the atoms, and the modes are averaged over its domains, so any splitting that it causes is left out.", "Scattering by magnons is left out.", "The k-points can move a metal's low modes far: in our tests a denser mesh raised one by half in one metal, and made a large imaginary one real in another.", "The values leave out spin–orbit coupling.", "The remaining notes are on the crystal's structure and ground state.", "r²SCAN can give a metal moments that are too large, or that the real one lacks, and can choose the wrong order."], "caution": "Some of these results are doubtful; see the notes after them.", "structure": {"cell": {"a": 6.967, "c": 3.229}, "sites": [["Hf", "3f", 0.398, 0, 0], ["Co", "1a", 0, 0, 0], ["Co", "2d", "1/3", "2/3", 0.5], ["Ga", "3g", 0.7329, 0, 0.5]], "relaxed_in": "r²SCAN", "starting_structure": "a calculated one from the Materials Project"}, "values": {"lines_allowed_by_symmetry": 10, "strongest_line_cm-1": null, "strongest_line_percent_of_area": null, "strongest_line_efficiency_1e-9_per_cm_per_sr": null, "total_efficiency_1e-9_per_cm_per_sr": null, "lines": [{"frequency_cm-1": 93, "symmetry": "A1′", "kinetic_energy_and_motion": "Hf 85%, Ga 15%"}, {"frequency_cm-1": 112, "symmetry": "E′", "kinetic_energy_and_motion": "Hf 91%"}, {"frequency_cm-1": 114, "symmetry": "E″", "kinetic_energy_and_motion": "Hf 97%"}, {"frequency_cm-1": 145, "symmetry": "E′", "kinetic_energy_and_motion": "Ga 43%, Co 42%, Hf 15%"}, {"frequency_cm-1": 166, "symmetry": "E″", "kinetic_energy_and_motion": "Ga 97%"}, {"frequency_cm-1": 185, "symmetry": "E′", "kinetic_energy_and_motion": "Ga 43%, Hf 31%, Co 26%"}, {"frequency_cm-1": 208, "symmetry": "E′", "kinetic_energy_and_motion": "Co 71%, Ga 25%"}, {"frequency_cm-1": 221, "symmetry": "E′", "kinetic_energy_and_motion": "Co 88%"}, {"frequency_cm-1": 224, "symmetry": "A1′", "kinetic_energy_and_motion": "Ga 85%, Hf 15%"}, {"frequency_cm-1": 247, "symmetry": "E′", "kinetic_energy_and_motion": "Co 50%, Ga 48%"}], "optical_modes_by_where_symmetry_allows_them": {"Raman": "2A1′ + 2E″", "infrared": "3A2″", "Raman and infrared": "6E′", "neither Raman nor infrared": "A1″ + 2A2′"}}, "ground_state": {"method": "r²SCAN", "program": "dft", "energy_above_hull_meV_per_atom": 0, "magnetic_order": "ferrimagnetic", "kind_of_order_is_decided_in_this_method": false}, "notes_on_the_results": {"notes": ["In r²SCAN the crystal has no gap, so any laser would be in resonance.", "A separate calculation of its harmonic spectrum, by frozen waves, found no imaginary mode at its own wavevectors.", "The remaining notes are on the crystal's structure and ground state.", "The magnetic order is undecided, since most of the net moment is that of Co spins, alone or in chains or layers, on which the other spins' couplings largely cancel, and no order was obtained that differs only in that these alternate."]}, "run_times": {"this_property": ["r²SCAN finite-difference Γ-point phonons with their ground state (9 atoms, 735 k-points, spin-polarised): 14 min on 16 vCPUs (AMD EPYC)."]}}